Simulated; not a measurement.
{"formula": "Cs2MnSnSe4", "space_group": "Fddd", "property": "magnetic ground state among collinear orders", "method": {"name": "r²SCAN+rVV10", "program": "dft", "known_error": "On insulators without a U in our tests, it told rightly whether a magnet has a net moment or is an antiferromagnet in 124 of 135, missed measured ordered moments by 0.4 μB on average, and gave an order to 9 of 22 that really have none. Its competing phases and elements may have used any of our builds. Put on one zero, their energies agreed within 0.13 meV per atom in nine of ten, but about one magnetic run in fifty ended in another state."}, "notes": ["The moments are spins alone, and a site's is that within a sphere whose radius is about 0.4 of its atom's shortest bond.", "The values with spin–orbit coupling rest on a further run, with no atom moved and the spins started along c. All the others leave it out.", "Without a U, the gap in r²SCAN+rVV10 of a compound with moments on an open d shell can be several times too narrow."], "caution": "Some of these results are doubtful; see the notes after them.", "structure": {"origin_choice": 2, "cell": {"a": 6.351, "b": 14.241, "c": 24.744}, "sites": [["Cs", "16g", 0.125, 0.125, 0.4438], ["Mn", "8a", 0.125, 0.125, 0.125], ["Sn", "8b", 0.125, 0.125, 0.625], ["Se", "32h", 0.1211, 0.2768, 0.9324]], "relaxed_in": "r²SCAN+rVV10", "starting_structure": "a calculated one from the Alexandria database"}, "values": {"magnetic_order": "antiferromagnetic", "kind_of_order_is_decided_in_this_method": true, "net_moment_μB_per_formula_unit": 0.0, "site_moments_μB": {"Mn": [4.28, -4.28]}, "with_spin_orbit": {"sizes_of_spin_moments_μB": {"Mn": 4.28}}, "without_it_on_the_same_k_points": {"sizes_of_spin_moments_μB": {"Mn": 4.28}}, "list_of_orders": [{"order": "the ground state's order (spins opposed in all of the Mn–Mn pairs at 6.35 Å and 1/4 at 7.31 Å)", "energy_meV_per_magnetic_atom": -4.4}, {"order": "spins opposed in all of the Mn–Mn pairs at 6.35 Å and 3/4 at 7.31 Å", "energy_meV_per_magnetic_atom": -4.1}, {"order": "spins opposed in none of the Mn–Mn pairs at 6.35 Å and half at 7.31 Å", "energy_meV_per_magnetic_atom": -1.0}, {"order": "spins opposed in none of the Mn–Mn pairs at 6.35 Å and all at 7.31 Å", "energy_meV_per_magnetic_atom": -0.1}, {"order": "parallel spins", "energy_meV_per_magnetic_atom": 0}]}, "ground_state": {"method": "r²SCAN+rVV10", "program": "dft", "energy_above_hull_meV_per_atom": 5}, "notes_on_the_results": {"notes": ["By their coarse meshes of k-points, the list's energies can be several meV off.", "Spins are opposed in all of the Mn–Mn pairs at 6.35 Å and in 1/4 at 7.31 Å. The spins form (111) layers 1.4 to 4.2 Å apart, two up and two down. With its spins parallel, the net moment is 5.00 μB per formula unit, which counts the spin outside the spheres too.", "This is the lowest state found from five collinear starts. The list's distances and energies, per Mn, are from rougher runs with fewer k-points, on the structure relaxed from parallel spins. With the full k-points, and relaxed only where that promised a gain, this state lies 4.3 meV per Mn below parallel spins. Relaxing this order promised next to no gain, so its structure is the one to which the parallel start relaxed."]}}